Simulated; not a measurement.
{"formula": "ScTi3Ru4", "space_group": "Pmmm", "property": "electric field gradients and quadrupole couplings", "method": {"name": "r²SCAN", "program": "dft", "known_error": "In our tests on 74 crystals, 83 quadrupole couplings of various elements lay typically 10% from the measured ones, and within 25% four times in five, though small ones can be far off."}, "notes": ["The gradients are for atoms at rest. Vzz is the tensor's principal value of largest size. A coupling is the size of eQVzz/h, for the isotope's tabulated quadrupole moment Q (Stone, IAEA, INDC(NDS)-0833, 2021). A site's number counts its element's sites in the structure's order."], "caution": "Some of these results are doubtful; see the notes after them.", "values": {"sites": {"Sc": {"Vzz_1e21_V_per_m2": -0.79, "asymmetry": 0.99, "isotope": "45Sc", "quadrupole_coupling_size_MHz": 4.22, "highest_NQR_line_MHz": 0.809}, "Ti1": {"Vzz_1e21_V_per_m2": -0.74, "asymmetry": 0.8, "isotope": "49Ti", "quadrupole_coupling_size_MHz": 4.43, "highest_NQR_line_MHz": 0.883}, "Ti2": {"Vzz_1e21_V_per_m2": -0.35, "asymmetry": 0.07, "isotope": "49Ti", "quadrupole_coupling_size_MHz": 2.07, "highest_NQR_line_MHz": 0.443}, "Ru1": {"Vzz_1e21_V_per_m2": 2.49, "asymmetry": 0.37, "isotope": "101Ru", "quadrupole_coupling_size_MHz": 27.7, "highest_NQR_line_MHz": 8.11}, "Ru2": {"Vzz_1e21_V_per_m2": 1.69, "asymmetry": 0.73, "isotope": "101Ru", "quadrupole_coupling_size_MHz": 18.8, "highest_NQR_line_MHz": 5.2}, "Ru3": {"Vzz_1e21_V_per_m2": -1.15, "asymmetry": 0.97, "isotope": "101Ru", "quadrupole_coupling_size_MHz": 12.8, "highest_NQR_line_MHz": 3.4}}}, "structure": {"cell": {"a": 3.093, "b": 4.39, "c": 8.75}, "sites": [["Sc", "1a", 0, 0, 0], ["Ti", "1c", 0, 0, 0.5], ["Ti", "2r", 0, 0.5, 0.2515], ["Ru", "1f", 0.5, 0.5, 0], ["Ru", "1h", 0.5, 0.5, 0.5], ["Ru", "2s", 0.5, 0, 0.2606]], "relaxed_in": "r²SCAN", "starting_structure": "a calculated one from the Alexandria database"}, "ground_state": {"method": "r²SCAN", "program": "dft", "energy_above_hull_meV_per_atom": 8, "magnetic_order": "none"}, "notes_on_the_results": {"notes": ["At Sc, a coarser mesh of k-points changes the gradient by 10%.", "At Ti1, Ti2, Ru1, Ru2 and Ru3, a coarser mesh of k-points may change the gradient by up to a quarter, or by 0.04 × 10²¹ V/m² where it is small.", "Where the asymmetry is near 1, Vzz's sign and axis say little."]}, "run_times": {"this_property": ["r²SCAN single point with electric field gradients, 2 runs (8 atoms): 14 s (1,584 k-points) and 28 s (3,328 k-points) on 16 vCPUs (AMD EPYC)."]}}